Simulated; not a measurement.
{"formula": "YNiSb", "space_group": "F-43m", "property": "point defect", "of": {"defect": "Sn on Sb's site"}, "method": {"name": "HSE06 supercell at one k-point, with the atoms held where r²SCAN left them after a search in PBEsol, and corrected for its size", "program": "VASP 6.6.1, with our DFT code for the band gap and the permittivities, and pydefect 0.10.1 for the correction"}, "notes": ["Charges from +1 to −1 were calculated, in a supercell of 48 atoms whose images lie 11.0 Å apart. There, at one mean-value k-point, away from Γ, VASP relaxed eight defect structures with PBEsol, and then, with r²SCAN, the best at each charge that the defect held. A relaxation stops, often at its first step in the second functional, once it is predicted to gain under 4 meV more in the first or 8 meV in the second, and that gain is counted. One that runs out of steps may have up to 50 meV left. The size correction (after Kumagai and Oba) uses a static permittivity of 19.7.", "This method can miss carriers that trap themselves on low-spin Co in its oxides, so it may miss one on Ni here, and a shallow level may in truth be deep.", "Only the nearest neighbours are listed, so longer bonds may be left out.", "A shallow level's depth isn't the hybrid's own, since the model takes its mass and permittivity from the study in r²SCAN."], "caution": "Some of these results are doubtful; see the notes after them.", "structure": {"cell": {"a": 6.33}, "sites": [["Y", "4a", 0, 0, 0], ["Ni", "4c", 0.25, 0.25, 0.25], ["Sb", "4b", 0.5, 0.5, 0.5]], "relaxed_in": "r²SCAN", "starting_structure": "a measured one from the Crystallography Open Database"}, "values": {"host_band_gap_eV": 0.44, "stable_charges": [0, -1], "transition_levels": [{"charges": "0/-1", "above_valence_band_eV": 0.02, "below_conduction_band_eV": 0.42, "kind": "shallow acceptor"}]}, "ground_state": {"method": "r²SCAN", "program": "our DFT code", "energy_above_hull_meV_per_atom": 0, "magnetic_order": "none"}, "notes_on_the_results": {"notes": ["VASP then ran HSE06 on two of the defect's structures and on the perfect cell, with the atoms held. Those are the states that were stable in r²SCAN or might become so, and the hybrid hasn't tested any other charge. The valence-band top is the perfect cell's highest level, moved by r²SCAN's step from its k-point to the true top, and the gap of 0.4 eV is HSE06's by our DFT code. These values leave out spin–orbit coupling, which narrows the ground state's gap by 0.04 eV.", "As the Fermi level rises through the gap, the defect's charge goes from 0 to −1. (0/−1) is shallow: no deeper state of its hole was found, and a hydrogen-like model with a calculated band mass of 0.49 free-electron masses binds it by roughly 0.017 eV. No positive state was found to be stable in the gap.", "Counting from the valence-band top, the study from r²SCAN's energies, in the same gap, has (0/−1) shallow, about 0.017 eV from the valence-band top by a hydrogen-like model.", "At a charge of −1, it has 4 Ni at 2.77 Å and 6 Y at 3.15 Å, where Sb had 4 Ni at 2.74 Å and 6 Y at 3.17 Å.", "In HSE06 some of the charge is in a band at a charge of 0, so that state is left out.", "These further numbers aren't settled. A state at a charge of 0 isn't counted, since some of the charge is in a band. If it is counted, then by HSE06's own states, at 0 and −1, (0/−1) lies 0.18 eV inside the valence band. The energy of so spread a hole depends on the cell. At its one k-point, the perfect crystal's highest filled level lies 0.49 eV below the valence-band top, and the hole gains up to 0.13 eV by exchange with itself.", "The remaining notes are on the crystal's structure and ground state.", "Without spin–orbit coupling, a narrow gap in r²SCAN of a compound of Sb, Te, Hg or Tl can be too wide as well as too narrow."], "on_the_method": {"known_error": "Only two deep acceptors' levels were checked, which were 0.06 and 0.13 eV deeper than measured."}}, "run_times": {"this_property": ["Our DFT code, r²SCAN single point (3 atoms, 5×5×5 k-mesh): 6 s on 4 vCPUs (AMD EPYC).", "Our DFT code, HSE06 single point with band energies (3 atoms, 6×6×6 k-mesh, bands at 1 k-point): 15 s on 16 vCPUs (AMD EPYC).", "Our DFT code, r²SCAN single point with band energies (3 atoms, 7×7×7 k-mesh, bands at 4 k-points): 5 s on 4 vCPUs (AMD EPYC).", "Our DFT code, r²SCAN DFPT Γ-point phonons, permittivity and Born charges with their ground state (3 atoms, 7×7×7 k-mesh, further k-points of its own for the field's response): 22 s on 4 vCPUs (AMD EPYC).", "pydefect, finite-size charge corrections, 8 runs: 2 to 3 s each on 4 vCPUs (AMD EPYC), summing to 18 s.", "Its runs, timed or not, include those on the perfect crystal, and the semilocal search for the defect's structures."]}}